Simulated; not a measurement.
{"formula": "Mn2AuC", "space_group": "P6_3/mmc", "property": "orbital make-up of the electronic states", "method": {"name": "r²SCAN, with Löwdin's projections of the states", "program": "our DFT code", "known_error": "In our tests on 61 crystals, our DFT code and VASP agreed within 0.05 eV on a centre and 1 point on a share nine times in ten, but another choice of orbitals often changes a share by 10 to 60% of itself, and typically moves a centre by 0.1 eV, or by 0.3 for an early metal's d and 0.7 for a metal's p."}, "notes": ["Our DFT code projects the states on free atoms' orbitals, made orthogonal by Löwdin's method, and our own script averages over energy, so counts and shares are approximate.", "A shell's centre is the mean energy of the middle 80% of its filled states, over all its element's atoms, and its marks are the means around their 10% and 90% points. Its count includes its share of the bonds, so a formally empty shell has one too.", "Energies are from the Fermi level, and states are counted down to −12 eV, or −17 for C 2p. A shell may have gaps between its marks, so its centre is a mean and needn't be a level. Weight in a distant band can pull a mark far out, and the centre too.", "Densities of states are of both spins, and are converged to about 5%, except beside narrow peaks and in dips. Those at the Fermi level are averaged over about 0.1 eV, so beside a steep edge they take in its tail.", "The rest of the states lies in shells that aren't named, such as most elements' outer s, or in no orbital, as between the atoms. Most metals' empty p shells aren't projected on, so their neighbours' counts and shares take in part of that weight.", "These states are calculated without spin–orbit coupling, which would split Au 5d.", "The remaining notes are on the crystal's structure and ground state.", "r²SCAN can give a metal moments that are too large, or that the real one lacks, and can choose the wrong order."], "values": {"filled_shells": {"Mn 3d": {"electrons_per_atom": 5.6, "centre_eV": -3.06, "lower_mark_eV": -5.8, "upper_mark_eV": -1.1}, "Au 5d": {"electrons_per_atom": 9.7, "centre_eV": -4.75, "lower_mark_eV": -6.3, "upper_mark_eV": -2.6}, "C 2p": {"electrons_per_atom": 3.5, "centre_eV": -5.19, "lower_mark_eV": -7.1, "upper_mark_eV": -2.8}}, "states_at_the_fermi_level_per_eV_per_atom": 0.36, "mean_states_per_eV_per_atom_in_ranges_from_the_fermi_level": {"−1.5 to 0 eV": 0.47, "−0.3 to 0 eV": 0.23, "0 to 0.3 eV": 0.47, "0 to 1.5 eV": 0.62}, "shares_at_the_fermi_level_percent": {"Mn 3d": 72, "C 2p": 6, "Au 5d": 5, "the rest": 17}, "states_at_the_fermi_level_per_eV_per_atom_of_its_element": {"Mn 3d": 0.52, "Au 5d": 0.068, "C 2p": 0.087}}, "structure": {"cell": {"a": 2.945, "c": 13.057}, "sites": [["Mn", "4f", "1/3", "2/3", 0.5813], ["Au", "2c", "1/3", "2/3", 0.25], ["C", "2a", 0, 0, 0]], "relaxed_in": "r²SCAN", "starting_structure": "a calculated one from the Open Quantum Materials Database"}, "ground_state": {"method": "r²SCAN", "program": "our DFT code", "energy_above_hull_meV_per_atom": 153, "magnetic_order": "antiferromagnetic"}, "notes_on_the_results": {"notes": ["Within 1.5 eV of the Fermi level the density of states, per eV and atom and averaged over about 0.1 eV, is highest (0.85) at the upper end of that range. Within 1.5 eV of the Fermi level it is lowest (0.18) at −0.20 eV."]}, "run_times": {"this_property": ["Our DFT code, r²SCAN single point with density of states (8 atoms, 588 k-points, 3,380-point k-mesh for the density of states, spin-polarised): 15 s on 16 vCPUs (AMD EPYC)."]}}